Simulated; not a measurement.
{"formula": "Cs2RbMn2F7", "space_group": "I4/mmm", "property": "refractive index and optical absorption", "method": {"name": "r²SCAN+U by independent particles, moved to HSE06's gap, without excitons, local fields, phonons or spin–orbit coupling", "program": "dft", "known_error": "We have no test on magnets, and in our tests on 54 other crystals with direct gaps over 1.2 eV, it missed the refractive index measured below the gap by 3% on average."}, "notes": ["In a magnet one shift for all transitions is crude, and those within an ion's own shell, which colour many such crystals, are missing.", "The onsets share the error of HSE06's gap. We have no test on such salts of divalent manganese, and in our tests on ten ionic halides without moments, to which it gave 4 to 6 eV, HSE06 was 1.1 to 2.6 eV narrower than the measured band gap.", "The remaining notes are on the crystal's structure and ground state.", "In our tests on five chlorides and bromides, the gap in r²SCAN with a U was up to 1.5 eV too narrow. We have tested no fluoride, whose gap may be several eV too narrow.", "r²SCAN+U can choose the wrong magnetic order, or give one to a crystal that really has none."], "structure": {"cell": {"a": 4.298, "c": 23.181}, "sites": [["Cs", "4e", 0, 0, 0.1849], ["Rb", "2a", 0, 0, 0], ["Mn", "4e", 0, 0, 0.4089], ["F", "2b", 0, 0, 0.5], ["F", "4e", 0, 0, 0.3181], ["F", "8g", 0, 0.5, 0.0899]], "relaxed_in": "r²SCAN+U (U = 1.7 eV on Mn)", "starting_structure": "a calculated one from the Alexandria database"}, "values": {"refractive_index_at_long_wavelengths": 1.54, "electronic_permittivity": 2.36, "refractive_index_at_589_nm": 1.55, "refractive_index_at_589_nm_by_polarisation": {"across c": 1.55, "along c": 1.54}, "birefringence_at_long_wavelengths": 0.001, "birefringence_at_589_nm": 0.001, "abbe_number": 74, "onset_of_direct_absorption_at_1_per_μm_eV": 6.52, "onset_above_band_gap_eV": 1.18, "onset_of_direct_absorption_at_10_per_μm_eV": 7.64, "direct_absorption_at_589_nm_per_μm": 0, "efficiency_of_an_ideal_solar_cell_0.5_μm_thick_by_direct_absorption_percent": 0.0}, "ground_state": {"method": "r²SCAN+U", "program": "dft", "energy_above_hull_meV_per_atom": 1, "magnetic_order": "antiferromagnetic"}, "notes_on_the_results": {"notes": ["Every transition is moved up by 0.97 eV, which makes the least direct gap 5.37 eV, as in HSE06. The band gap in HSE06 is 5.34 eV, and without phonons nothing is absorbed between the two.", "The transition across r²SCAN+U's least direct gap is forbidden or nearly so: its Kane energy 2|p|²/m is under 0.01 eV. The first transition at that point whose mean Kane energy is 1 eV or more lies 2.86 eV higher.", "Direct absorption that is under 1 per μm, but can still matter in a thick piece, begins at the least direct gap of 5.37 eV.", "The polarisations' onsets lie close together: their spread, from where one reaches 1 per μm to where all do, is 0.06 eV.", "Up to 12 eV, the mean ε₂, smoothed by 0.1 eV, has peaks of 0.96 at 7.9 eV, 1.9 at 10.0 eV and 1.8 at 10.9 eV."]}, "run_times": {"this_property": ["HSE06 single point with band energies (24 atoms, 15 k-points, bands at 7 k-points, spin-polarised): 67 s on 16 vCPUs (AMD EPYC).", "r²SCAN+U single point with independent-particle optics (24 atoms, 100 k-points, 211 bands, k·p interpolation between the k-points, spin-polarised): 1.9 min on 16 vCPUs (Intel Xeon).", "r²SCAN+U single point with independent-particle optics (24 atoms, 100 k-points, 1 k-point for the optics, 67 empty bands, spin-polarised): 93 s on 16 vCPUs (Intel Xeon).", "Together these used 73 vCPU-minutes."]}}